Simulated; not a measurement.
{"formula": "BeGa2S4", "space_group": "I-4", "property": "Bader charges", "method": {"name": "r²SCAN, with Bader's analysis of the density", "program": "our DFT code", "known_error": "In our tests on over 100 crystals, our DFT code's and VASP's mean charges of an element differed by 0.01 e in the median, and by about 0.3 e at most, in perchlorates, where our DFT code's match a calculation with all the electrons."}, "notes": ["A Bader charge is not an oxidation state: in a salt it's usually smaller, and in an alloy it also counts how the atoms share the space.", "Our own script averages the atoms' charges, and gives any maximum of the density on a bond between two like atoms of a non-metal or metalloid to those atoms.", "The remaining notes are on the crystal's structure and ground state.", "The gap in r²SCAN is typically 20 to 30% too narrow, by our tests."], "structure": {"cell": {"a": 5.099, "c": 10.336}, "sites": [["Be", "2a", 0, 0, 0], ["Ga", "2b", 0, 0, 0.5], ["Ga", "2c", 0, 0.5, 0.25], ["S", "8g", 0.2279, 0.2452, 0.8764]], "relaxed_in": "r²SCAN", "starting_structure": "a guess, made by putting other elements into another crystal's structure, and relaxing or resizing it with learned potentials"}, "values": {"mean_charges_e": {"Be": 1.68, "Ga": 1.32, "S": -1.08}, "mean_basin_volumes_Å3": {"Be": 2.1, "Ga": 12.3, "S": 26.9}}, "ground_state": {"method": "r²SCAN", "program": "our DFT code", "energy_above_hull_meV_per_atom": 6, "magnetic_order": "none"}, "notes_on_the_results": {"notes": ["The remaining notes are on the crystal's structure and ground state.", "The crystal lies 6 meV per atom above another structure of this formula, one from OQMD in space group I-42m."]}, "run_times": {"this_property": ["Our DFT code, r²SCAN single point with Bader charges (7 atoms, 300 k-points): 24 s on 4 vCPUs (Intel Xeon)."]}}